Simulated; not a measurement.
{"material": "amorphous Hf₃₈Zr₂₉La₂₁Mg₁₂ oxide", "nominal_atomic_percent": {"Hf": 13.69, "La": 7.57, "Mg": 4.32, "O": 63.96, "Zr": 10.45}, "how_its_cells_were_made": "The learned potential PET-MAD-S 1.6 cooled 6 melts of about 101 atoms (starting temperature 4200 to 4500 K) at 93 to 290 K/ps, with its pressure corrected to DFT's, to 45% of their starting temperature, and then to 300 K in a few ps. VASP, in r²SCAN+rVV10 without spin, then relaxed each glass's atoms and volume at 0 K. Springs kept the hot anions from pairing. So fast a quench leaves more disorder than a real glass has, and the composition may really crystallise or unmix.", "cell": "Number 4 of 6. One cell's values scatter about the glass's.", "atoms_in_the_cell": {"Hf": 13, "La": 6, "Mg": 5, "O": 62, "Zr": 11}, "structure": {"method": "A learned potential's quench, last relaxed in r²SCAN+rVV10 by our DFT code.", "cubic_cell_side_angstrom": 10.82, "positions_angstrom": {"Hf": [[7.92, 7.99, 5.11], [1.27, 0.06, 1.03], [10.19, 5.93, 3.21], [10.2, 7.34, 7.51], [10.52, 9.64, 4.08], [4.79, 7.13, 4.52], [3.95, 1.54, 1.92], [1.53, 5.57, 5.7], [6.56, 3.28, 3.81], [7.64, 1.78, 7.37], [1.16, 3.81, 0.77], [10.0, 10.75, 8.25], [6.96, 0.43, 10.46]], "La": [[4.73, 8.77, 0.31], [9.25, 8.94, 0.62], [0.25, 3.25, 8.03], [4.16, 2.06, 9.34], [2.36, 6.05, 9.08], [9.66, 2.06, 3.04]], "Mg": [[1.48, 1.46, 5.42], [4.87, 1.29, 5.93], [4.73, 5.38, 1.05], [9.9, 1.79, 10.62], [7.14, 6.42, 2.21]], "O": [[1.43, 7.23, 6.85], [4.2, 2.76, 7.15], [5.91, 8.06, 8.92], [9.01, 6.53, 1.42], [3.64, 5.53, 5.37], [2.16, 3.72, 9.83], [8.45, 3.78, 4.13], [10.33, 3.73, 10.33], [3.8, 8.56, 5.77], [10.41, 10.4, 2.15], [0.12, 7.81, 2.8], [5.51, 1.96, 0.74], [10.71, 5.63, 8.5], [6.64, 4.35, 2.0], [6.48, 2.64, 5.83], [2.36, 0.6, 2.94], [1.78, 3.41, 4.86], [2.0, 4.57, 7.28], [10.66, 0.75, 4.59], [1.61, 5.78, 3.5], [0.29, 9.06, 8.06], [4.68, 10.48, 2.26], [10.53, 4.22, 2.31], [8.36, 10.2, 9.59], [5.2, 10.62, 9.9], [3.34, 9.21, 8.28], [3.35, 6.69, 0.44], [5.35, 10.53, 4.69], [8.4, 9.58, 3.87], [9.35, 1.77, 8.77], [6.17, 5.1, 4.99], [0.02, 10.8, 10.29], [4.41, 5.7, 2.94], [6.33, 7.96, 3.42], [0.86, 0.75, 7.32], [10.37, 5.49, 5.37], [4.52, 2.62, 3.73], [1.53, 9.36, 4.81], [5.89, 0.29, 7.33], [6.72, 2.14, 9.21], [2.98, 3.53, 1.74], [8.35, 6.4, 4.02], [9.43, 7.53, 9.51], [7.07, 9.86, 1.16], [6.1, 6.77, 0.47], [2.05, 9.02, 1.0], [3.49, 8.11, 3.2], [9.0, 3.3, 6.79], [0.46, 1.98, 1.23], [8.62, 0.16, 6.84], [3.07, 0.34, 5.83], [9.85, 8.48, 5.68], [8.4, 6.75, 6.79], [6.15, 7.92, 6.05], [5.27, 4.37, 10.23], [7.88, 4.98, 10.05], [6.79, 4.81, 7.59], [8.21, 1.86, 0.7], [2.89, 1.06, 0.3], [4.48, 5.84, 8.13], [0.85, 5.92, 0.55], [7.21, 1.44, 3.25]], "Zr": [[3.42, 10.02, 4.08], [6.96, 3.44, 0.19], [6.23, 6.08, 9.24], [1.98, 9.48, 6.87], [3.17, 4.21, 3.64], [5.21, 9.22, 7.42], [6.63, 10.34, 3.17], [5.0, 4.49, 6.7], [2.06, 7.25, 1.94], [9.73, 5.73, 10.42], [8.21, 4.88, 5.92]]}}, "density": {"method": "The volume that VASP's r²SCAN+rVV10 gave after the learned potential's quench.", "known_error": "It was 4% from the measured density (root mean square) in 45 oxide glasses and dense films.", "g_per_cm3": 6.91}, "thermal_conductivity": {"method": "Calculated by the harmonic theory of Allen and Feldman, in r²SCAN+rVV10 without spin, by our plane-wave PAW DFT code. That relaxed the cell's atoms again at its volume, to 0.003 eV/Å, and found its force constants by perturbation theory, at 500 eV and Γ. They were interpolated to 4×4×4 wavevectors, with the long-ranged forces of the Born charges. A mode's diffusivity sums its couplings to the others by the heat flux, and we gave that sum's delta function a Gaussian's standard deviation of 1.1 meV, which is four spacings of the lower half of the modes. The modes have Bose–Einstein statistics, and the structure is frozen at every temperature. Anharmonicity, the long free paths of sound waves, any electrons' heat and a film's interfaces are left out.", "known_error": "It usually reads low, and it failed its check on films. For about 55 bulk oxide glasses at room temperature, it gave a median 0.8 of the measured value, and 0.65 to 1.1 for eight in ten. About a quarter of those were measured as diffusivities, which we multiplied by our own heat capacities. For 19 oxide and nitride films the median was 0.8 too, but that range was 0.5 to 1.6, and it predicted the changes between one laboratory's films no better than assuming none. In–Zn and In–Ga–Zn oxides read 0.45 to 0.75, and no oxide of Hf or Zr could be checked. Other temperatures are nearly unchecked, and the cold values can be much lower still, as Si₃N₄'s was at 100 K.", "at_300_k_w_per_m_k": 0.794, "along_x_y_and_z_at_300_k_w_per_m_k": [0.831, 0.82, 0.732], "by_temperature_w_per_m_k": {"100 K": 0.383, "150 K": 0.541, "200 K": 0.656, "250 K": 0.738, "300 K": 0.794, "400 K": 0.863, "500 K": 0.9, "600 K": 0.922}}, "dielectric_response": {"method": "Perturbation theory in r²SCAN+rVV10 by our DFT code, on a shifted 2×2×2 mesh, with the ions' part from the harmonic modes at Γ. One soft mode can dominate that part in a cell.", "known_error": "These weren't themselves checked against measurements. In 356 oxide cells both constants were a median 2% above those of a method in VASP, whose static constant erred by about 25% against measured oxides. That one was 1.6 to 1.8 times too high for five of nine films with much La or Zr, and only 0.4 to 0.6 of the four highest measured constants, those of Nb₂O₅, SrTa₂O₆, LaLuO₃ and a bismuth borate.", "electronic_dielectric_constant": 4.26, "static_dielectric_constant": 21.9, "mean_born_charges_e": {"Hf": 4.93, "La": 4.25, "Mg": 2.13, "O": -2.49, "Zr": 4.94}}, "notes_on_the_results": {"remarks": ["1 of the 6 melts showed Bragg peaks at first, and ended amorphous only when cooled again, faster."]}, "run_times": ["r²SCAN+rVV10 relaxation, perturbation theory with a field and Allen–Feldman sums in our DFT code (97 atoms): 513 s on 16 vCPUs (AMD EPYC)."]}